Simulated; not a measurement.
{"formula": "GeSiO4", "space_group": "P3_121", "property": "point defect", "of": {"defect": "F on O's site", "site": ["O", "6c", 0.1254, 0.7195, 0.7867]}, "method": {"name": "r²SCAN supercell at one k-point, searched from several starting structures in PBEsol, corrected for its size, and set against HSE06's band edges", "program": "VASP 6.6.1, with our DFT code for the band edges and the permittivity, and pydefect 0.10.1 for the correction", "known_error": "Twenty donors' levels were 0.15 eV from measured ones on average, but the seven deeper than 0.1 eV were 0.4 off and the worst 1.4; formation energies were 0.5 eV off for Schottky and Frenkel pairs, nearly all in halides, and a like calculation of neutral oxygen vacancies was 0.8 eV off."}, "notes": ["Charges from +1 to −1 were calculated, in a supercell of 72 atoms whose images lie 9.9 Å apart. There, at one mean-value k-point, away from Γ, VASP relaxed eleven defect structures with PBEsol, and then, with r²SCAN, the best at each charge that the defect held. A relaxation stops, often at its first step in the second functional, once it is predicted to gain under 4 meV more in the first or 8 meV in the second, and that gain is counted. One that runs out of steps may have up to 50 meV left. The size correction (after Kumagai and Oba) uses a static permittivity of 5.1 to 5.3 by axis. Of two sites it is on the one that is lowest at a charge of +1, by 0.02 eV in PBEsol. Its other charges were started only there, and on another site its levels may differ.", "The remaining notes are on the crystal's structure and ground state.", "The gap in r²SCAN is typically 20 to 30% too narrow, by our tests."], "caution": "Some of these results are doubtful; see the notes after them.", "structure": {"cell": {"a": 4.95, "c": 11.063}, "sites": [["Ge", "3a", 0.4577, 0, "1/3"], ["Si", "3b", 0.4588, 0, "5/6"], ["O", "6c", 0.1063, 0.7015, 0.2791], ["O", "6c", 0.1254, 0.7195, 0.7867]], "relaxed_in": "r²SCAN", "starting_structure": "an ordered model of a disordered alloy, made by putting other elements into a structure from the Materials Project or the Crystallography Open Database and relaxing it with the learned potential PET-OMat"}, "values": {"host_band_gap_eV": 6.5, "stable_charges": [1, 0, -1], "transition_levels": [{"charges": "+1/0", "above_valence_band_eV": 4.27, "below_conduction_band_eV": 2.24}, {"charges": "0/-1", "above_valence_band_eV": 4.51, "below_conduction_band_eV": 1.99}], "formation_energy_with_fermi_level_at_valence_band_top_eV": {"+1": -2.29, "0": 1.98, "-1": 6.49}, "formation_energy_with_fermi_level_in_mid_gap_eV": 0.96, "growth_for_these_energies": {"favours_the_defect": "most", "chemical_potentials_from_elements_at_0_K_eV": {"F": -3.36, "O": -2.73}, "in_equilibrium_with": ["the phases into which the crystal would decompose, in its place", "elemental Ge", "solid GeO₂ from the Materials Project", "solid SiOF₂ from our own calculations"]}, "unpaired_electrons": {"+1": 0, "0": 1, "-1": 0}, "capture_of_a_carrier": {"charge_before": 0, "captures": "hole", "zero_phonon_line_eV": 4.27, "relaxation_energy_eV": 2.2, "mean_phonon_energy_meV": 58, "huang_rhys_factor": 37.9, "classical_barrier_to_nonradiative_capture_eV": 0.49, "emission_peak_if_radiative_eV": 2.07, "emission_width_at_300_K_eV": 0.93}}, "ground_state": {"method": "r²SCAN", "program": "our DFT code", "energy_above_hull_meV_per_atom": 41, "magnetic_order": "none"}, "notes_on_the_results": {"notes": ["Aligned by the mean electrostatic potential, HSE06's valence-band top lies 0.86 eV below r²SCAN's, and its conduction-band bottom 0.36 eV above r²SCAN's, whose gap is 5.28 eV with the supercell's settings. Unless it is said below, a deep level stays put while those edges move, so its depth changes by that edge's shift.", "At a charge of +1, it has 1 Si at 1.70 Å and 1 Ge at 1.99 Å, where O had 1 Si at 1.62 Å and 1 Ge at 1.74 Å. At a charge of 0, with one unpaired electron and 49% of the atoms' spin on one Ge, it has 1 Si at 1.61 Å, where O had 1 Si at 1.62 Å and 1 Ge at 1.74 Å, and lies 0.6 Å off the site. At a charge of −1, it has 1 Si at 1.66 Å, where O had 1 Si at 1.62 Å and 1 Ge at 1.74 Å, and lies 1.3 Å off the site.", "These energies put the crystal 41 meV per atom above its competing phases of other formulas, so it is taken as level with them, which narrows the chemical potentials' range or fixes them.", "At a charge of 0 the defect can capture a hole from the valence-band top, which frees 4.27 eV. The atoms then move, by 6.2 amu^½ Å in mass-weighted distance, and give 2.20 eV to phonons, so the emission peaks at 2.07 eV. Of that relaxation, 0.34 eV is the correction for the cell's size, mostly for the ions' polarisation beyond it. The motion and its forces are only those within the cell. By the forces that set off that motion, the phonons' mean energy is 58 meV, and so the Huang–Rhys factor is 38. That makes the band 0.84 eV wide at half its height in the cold, and 0.93 eV at 300 K. The two states' parabolas cross 0.49 eV up, which is the classical barrier to capture without light. Any error in HSE06's gap passes into these energies. Stiff modes rule the phonons' mean energy, so the Huang–Rhys factor is a lower bound. The hole is taken from its band's edge, though by this method it first traps itself in this crystal, by 0.80 eV, which would lower the zero-phonon line by as much. In our tests in GaN, this method's emission peaks were 0.15 to 0.9 eV too low.", "F₂ and O₂ are taken as no richer than at 1000 K and 1 bar, and all else is at 0 K. With the Fermi level less than 2.29 eV above the valence-band top, or less than 0.01 eV below the conduction-band bottom, its energy is below zero, so it would form until it had pushed the Fermi level back.", "Only the nearest neighbours are listed, so longer bonds may be left out. HSE06 often makes so wide a gap too narrow, by a few tenths of an eV or, in the widest, by over 2 eV, so levels may lie further from one edge or both than is given, and one just inside the true gap may be missed. The edges' error also passes into the formation energies of charged states, and of those with a shallow or localised carrier."]}, "run_times": {"this_property": ["Our DFT code, r²SCAN single point (18 atoms, 50 k-points): 7 s on 4 vCPUs (AMD EPYC).", "Our DFT code, HSE06 single point with band energies (18 atoms, 36 k-points, bands at 1 k-point): 31 s on 16 vCPUs (AMD EPYC).", "Our DFT code, r²SCAN single point with band energies (18 atoms, 108 k-points, bands at 4 k-points): 14 s on 4 vCPUs (AMD EPYC).", "Our DFT code, r²SCAN DFPT Γ-point phonons, permittivity and Born charges with their ground state (18 atoms, 50 k-points, 50-point k-mesh for the density and further k-points of its own for the field's response): 34 s on 16 vCPUs (AMD EPYC).", "pydefect, finite-size charge corrections, 12 runs: 2 to 3 s each on 4 vCPUs (AMD EPYC), summing to 25 s.", "Its runs, timed or not, include those on the perfect crystal, and any on an element, but not those behind its hull of competing phases."]}}